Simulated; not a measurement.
{"step": "Al(N(CH3)2)3* + Ni(tmeda)Cl2* → Al(N(CH3)2)3Cl* + Ni(tmeda)Cl*", "abbreviations": {"tmeda": "tetramethylethylenediamine, C6H16N2"}, "face": "NiAl(110)", "about": "Part of a network of reactions for the thermal atomic layer deposition of NiAl on itself. The slab was cut from the crystal at rev-vdW-DF2's lattice (a = 2.881 Å), and is 6.2 Å thick, with its lowest 50% of atoms held and Al and Ni outermost. In rev-vdW-DF2 it had the lowest surface energy of 8 endings of 5 low-index faces that aren't polar, each in its smallest cell, at chemical potentials midway between those of the film's equilibria with its two neighbouring solids. In rev-vdW-DF2's tests of this slab with Cl, CO and an adatom, a finer k-mesh than the energies' moved an energy of adsorption by up to 0.02 eV (1.2%), a wider cell (where the site was the same) by 0.01 eV (1.1%), and more held layers by 0.04 eV (2.9%), where the percentages are of those energies' mean size.", "method": "Plane-wave PAW DFT in our DFT code. rev-vdW-DF2 made the structures and vibrations, from starts that learned potentials proposed, and r²SCAN+rVV10, optB88-vdW and RPBE are single points on those structures. optB88-vdW is close kin to rev-vdW-DF2, so their agreement shows little, and RPBE has no dispersion, so it binds large fragments too weakly. A star marks what is adsorbed. Each fragment is alone in its cell on a clean face, where a film that grows is crowded and rough. Energies are electronic, with no zero-point energy unless they say so. The slab is Al56Ni56, with its lowest 56 atoms held, in a cell of 1.64 nm² by 27.5 Å, with a dipole correction. Its k-mesh is 2×2 shifted for structures and 3×3 for energies, which are extrapolated from a Gaussian smearing of 0.2 eV. Each energy had a search for lower electronic states. rev-vdW-DF2's also tested for a magnet, and the other methods have spin only where it found one. Wavenumbers are with the slab held still, so by the reduced mass the stretch of a bond to one of its atoms is too low, by up to about half where that atom is much the lighter. Reactants and products are each at their lowest found, and apart, from runs that aren't among those timed here. For a metal complex that any cycle doses, a whole silane, H2, O2, O3 and N2O, that is only among the forms in which it lands from the gas. Atoms count as bonded within 1.22 times the sum of their covalent radii plus 0.1 Å, and hollows of different stacking aren't told apart.", "search": "The learned potential PET-MAD began 18 scans and 40 guesses with the bonds half made, and refined the lowest, which it also tried at 24 other places. Another learned potential climbed from 32 copies of the lowest tops. DFT tried 1 of the lowest paths, and a lower one may exist. Moves between sites and conformers are taken to be faster than the step. One calculator jumped between all these structures, which is the likely cause of any warning on its trajectory's energy.", "known_errors": ["Against 15 barriers of small molecules on Ru, Rh, Ir and NiAl, derived from measurements (three are those of functionals that match molecular beams, one of them RPBE), the mean absolute error was 0.41 eV (46% of the mean size) in rev-vdW-DF2, 0.50 (55%) in r²SCAN+rVV10, 0.35 (39%) in optB88-vdW and 0.16 (18%) in RPBE. On average rev-vdW-DF2 put the 7 from the gas 0.56 eV (77%) too low, the 5 splittings on the surface 0.29 eV (31%) too low and the 3 recombinations 0.28 eV (22%) too high. In rev-vdW-DF2, 29 differences between them of over 0.2 eV (0.87 on average) were 58% off, and 86% had the right sign. So rev-vdW-DF2 missed our pass mark (0.2 eV and 25%, with differences under 50% off and 85% right in sign). RPBE met it. Trends between faces are barely tested. No measured case had a halogen, a precursor or a large ligand, or was on Mo or a silicide.", "In all 26 whole reactions that were checked against tabulated enthalpies (of metal halides, carbonyls and RuO₄), all four methods put the way from the gaseous precursor to the film too far uphill, by a mean 1.6 to 1.9 eV a molecule (47% to 57% of the mean size). Their spread doesn't show this error, and how it's shared among the steps is unknown.", "A random 162 steps were searched again on PET-MAD alone, about three times as hard and from another seed. In rev-vdW-DF2 its top was over 0.1 eV lower (about 14% of a typical barrier) in 24, and that much higher in 11. Only 10 of the lower ones were converged saddles that lead to the products, and those were at most 0.5 eV lower.", "As a test of the program alone, VASP made r²SCAN+rVV10 single points on the same structures for 1099 steps of smaller fragments without spin. Its barriers differed from our DFT code's by a mean 0.004 eV (0.6% of their mean size), and by at most 0.03."], "outcome": "On the lowest proposed path DFT couldn't converge this step's saddle, so the barrier is only an estimate, which may be too high or too low. The top is no stationary point: DFT relaxed it with its reacting coordinates held where PET-MAD's path was highest, and with springs on any other bond within the adsorbate that was about to part. ", "reaction_energy_eV": {"rev-vdW-DF2": -0.85, "r²SCAN+rVV10": -0.43, "optB88-vdW": -0.84, "RPBE": -0.24, "range": "0.61 eV, 103% of their mean size (0.42 eV without RPBE)", "signs": "agree"}, "in_rev-vdW-DF2": {"apart": {"Al(N(CH3)2)3*": "Al to 2 Al and 1 Ni; N to 1 Al (×2)", "Ni(tmeda)Cl2*": "Cl to 1 Al and 1 Ni; Cl to 1 Al", "Al(N(CH3)2)3Cl*": "Al to 1 Al and 1 Ni; N to 1 Al (×3)", "Ni(tmeda)Cl*": "Ni to 2 Al and 2 Ni; N to 1 Al; Cl to 1 Ni"}, "at_the_top": {"bonds_to_the_slab_Å": {"Al1–Ni(s)": [2.67], "Al1–Al(s)": [3.07, 3.11], "N6–Al(s)": [2.0], "N24–Al(s)": [2.04], "Ni29–Al(s)": [2.42, 2.77], "Ni29–Ni(s)": [2.45, 2.45], "Cl54–Al(s)": [2.37], "Cl55–Al(s)": [2.32]}, "own_bonds_Å": {"Al1–N6": 2.07, "C2–N6": 1.49, "N6–C7": 1.48, "Al1–N15": 1.86, "C11–N15": 1.45, "N15–C16": 1.44, "Al1–N24": 2.01, "C20–N24": 1.49, "N24–C25": 1.48, "Ni29–N34": 2.15, "C30–N34": 1.48, "N34–C35": 1.49, "N34–C39": 1.51, "C39–C42": 1.53, "C42–N45": 1.46, "N45–C46": 1.46, "N45–C50": 1.46, "Al1–Cl54": 2.6, "Ni29–Cl54": 2.65, "Ni29–Cl55": 2.45}, "bader_charge_e": -1.82, "bader_charges_e": {"Al1": 2.23, "C2": 0.28, "N6": -1.45, "C7": 0.28, "C11": 0.35, "N15": -1.33, "C16": 0.36, "C20": 0.28, "N24": -1.46, "C25": 0.28, "Ni29": -0.03, "C30": 0.29, "N34": -0.91, "C35": 0.29, "C39": 0.28, "C42": 0.35, "N45": -0.95, "C46": 0.32, "C50": 0.33, "Cl54": -0.79, "Cl55": -0.75}, "work_function_eV": {"clean": 4.87, "with_it": 3.9}, "d_band_centre_of_the_bonded_atoms_when_clean_eV": -1.54, "moment_of_the_cell_μB": 0.31, "largest_move_of_a_slab_atom_Å": 0.37}}, "notes": ["Ni(tmeda)Cl2* is taken as it lands from the gas, with no full bond from its Ni to the slab. A form with one may be much lower, and may be the one in which it lands on another face."], "run_times": ["a search for a fragment's poses with the learned potential PET-MAD (140 atoms): 2,565 s on 16 vCPUs (AMD EPYC).", "a search for a step's saddles with the learned potential PET-MAD (167 atoms): 3,345 s on 16 vCPUs (Intel Xeon).", "rev-vdW-DF2 search for a saddle and its ends in our DFT code, with the learned potential PET-MAD choosing the steps (167 atoms): 4,649 s on 16 vCPUs (AMD EPYC).", "rev-vdW-DF2 relaxation of a slab in our DFT code (112 atoms): 39 s on 16 vCPUs (AMD EPYC).", "rev-vdW-DF2 single point on a slab in our DFT code, with a search for lower electronic states, 2 runs (112 atoms): 33 to 406 s each on 16 vCPUs (AMD EPYC).", "r²SCAN+rVV10 single point on a slab in our DFT code, with a search for lower electronic states (112 atoms): 213 s on 16 vCPUs (AMD EPYC).", "optB88-vdW single point on a slab in our DFT code, with a search for lower electronic states (112 atoms): 73 s on 16 vCPUs (AMD EPYC).", "RPBE single point on a slab in our DFT code, with a search for lower electronic states (112 atoms): 48 s on 16 vCPUs (AMD EPYC).", "searches for saddles and their ends with a learned potential, and not DFT (167 atoms): 16 s on one shared H100.", "rev-vdW-DF2 single point on a slab in our DFT code, with a search for lower electronic states (167 atoms): 350 s on 32 vCPUs (Intel Xeon).", "r²SCAN+rVV10 single point on a slab in our DFT code, with a search for lower electronic states (167 atoms): 423 s on 32 vCPUs (Intel Xeon).", "optB88-vdW single point on a slab in our DFT code, with a search for lower electronic states (167 atoms): 223 s on 32 vCPUs (AMD EPYC).", "RPBE single point on a slab in our DFT code, with a search for lower electronic states (167 atoms): 239 s on 32 vCPUs (Intel Xeon).", "rev-vdW-DF2 force constants of an adsorbate by finite differences in our DFT code, 10 runs (167 atoms): 1,928 to 5,506 s each on 16 vCPUs (AMD EPYC, Intel Xeon)."]}